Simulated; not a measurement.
{"formula": "CuAlBr4", "space_group": "P-42c", "property": "electric field gradients and quadrupole couplings", "method": {"name": "r²SCAN+rVV10", "program": "dft", "known_error": "In our tests on 74 crystals, 83 quadrupole couplings of various elements lay typically 10% from the measured ones, and within 25% four times in five, though small ones can be far off."}, "notes": ["The gradients are for atoms at rest. Vzz is the tensor's principal value of largest size. A coupling is the size of eQVzz/h, for the isotope's tabulated quadrupole moment Q (Stone, IAEA, INDC(NDS)-0833, 2021).", "The remaining notes are on the crystal's structure and ground state.", "r²SCAN+rVV10 puts Cu's and Ag's filled d levels too high, so such a compound's gap is typically 1 to 2 eV too narrow, and can close."], "caution": "Some of these results are doubtful; see the notes after them.", "structure": {"cell": {"a": 5.617, "c": 10.573}, "sites": [["Cu", "2e", 0, 0, 0], ["Al", "2b", 0.5, 0, 0.25], ["Br", "8n", 0.2479, 0.265, 0.6267]], "relaxed_in": "r²SCAN+rVV10", "starting_structure": "a measured one from the Crystallography Open Database"}, "values": {"sites": {"Cu": {"Vzz_1e21_V_per_m2": -0.43, "asymmetry": 0.0, "Vzz_axis": "along c", "isotope": "63Cu", "quadrupole_coupling_size_MHz": 2.29, "highest_NQR_line_MHz": 1.14}, "Al": {"Vzz_1e21_V_per_m2": 0.174, "asymmetry": 0.98, "isotope": "27Al", "quadrupole_coupling_size_MHz": 0.615, "highest_NQR_line_MHz": 0.163}, "Br": {"Vzz_1e21_V_per_m2": 25.6, "asymmetry": 0.81, "isotope": "79Br", "quadrupole_coupling_size_MHz": 191, "highest_NQR_line_MHz": 106}}}, "ground_state": {"method": "r²SCAN+rVV10", "program": "dft", "energy_above_hull_meV_per_atom": 0, "magnetic_order": "none"}, "notes_on_the_results": {"notes": ["By Löwdin's projections, Cu's d orbitals hold 9.91 electrons, and dxy + dx²−y² − (dxz + dyz)/2 − dz² is −0.01, with z along the axis of Vzz. These counts move charge from anions to cations, so they compare only between sites with like neighbours, and to about 0.03 electron. A positive imbalance makes Vzz more positive, but uneven p orbitals, which aren't counted, often outweigh it.", "Where the asymmetry is near 1, Vzz's sign and axis say little."]}, "run_times": {"this_property": ["r²SCAN+rVV10 single point with electric field gradients (12 atoms, 128 k-points): 17 s on 4 vCPUs (AMD EPYC).", "r²SCAN+rVV10 single point (12 atoms, 128 k-points): 27 s on 4 vCPUs (AMD EPYC).", "Together these used 2.9 vCPU-minutes."]}}